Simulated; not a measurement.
{"material": "amorphous Sb₂₈Te₇₂", "family": "selector and phase-change alloys", "design": {"base": "Te", "second": "Sb", "second_percent": 28, "third": null, "third_percent": 0, "fourth": null, "fourth_percent": 0}, "nominal_atomic_percent": {"Sb": 28.0, "Te": 72.0}, "method": "One cell of this glass, which learned potentials quenched from the melt and DFT then relaxed. One cell's values scatter about the glass's. The melts were cooled under a load, which was chosen to bring six trial glasses near their measured densities. So fast a quench leaves more disorder than a real glass has, and the composition may really crystallise or unmix. VASP then calculated the cells in r²SCAN+rVV10 at one k-point, without spin. A learned potential proposes how the ions follow a strain or a field, and directions in which it slides are pinned. That can leave one cell's modulus a fifth too high. The moduli are Voigt's averages, an upper bound. Neighbours are counted within 0.4 Å of the sum of their covalent radii but not across four-membered rings, and their means are over the atoms. The mean bond length averages each kind of bond's median. The formation energy is from the elements' crystals and molecules, with no correction. The electrons' responses are plain r²SCAN's. The spectrum is of independent electrons on a finer mesh, with the empty bands raised by HSE06's shift. Tauc's line is fitted where α is 100,000 to 400,000 per cm. The index is at 1550 nm, from that spectrum alone. The index leaves out the defects' absorption, below the Tauc gap or under 0.25 eV in r²SCAN. A nearly gapless cell's index can be a fifth from the others'.", "check_against_measurements": {"summary": "Against measurements on chalcogenide films and glasses, this method's mean error, and its root-mean-square error in a change, were: density 3% low and 4% (32 cases, and 1 with no value); Young's modulus 14% low and 20% (32 cases); index 7% high and 11% (18 cases); dielectric constant κ 4% high and 24% (8 cases, and 2 with no value); Tauc gap 22% low and 29% (27 cases). Over amorphous materials of all sorts, they were 1% high and 2% for 50 bond lengths, and 1% high and 13% for 53 coordination numbers. Between like materials the Tauc gap did no better than predicting no change. There were too few cases to judge dielectric constant κ. No formation energy or thermal conductivity was compared.", "properties": {"density": {"bar": "met", "least_change_taken_as_resolved": "10%"}, "Young's modulus": {"bar": "missed, with an error in a change of 20%, against a bar of 13% and 44% for predicting no change", "least_change_taken_as_resolved": "22%"}, "refractive index": {"bar": "missed, with an error in a change of 11%, against a bar of 3.5% and 22% for predicting no change", "least_change_taken_as_resolved": "13%"}, "mean bond length": {"bar": "missed, with an error in a change of 2.7% among films, against a bar of 2% and 22% for predicting no change", "least_change_taken_as_resolved": "4%"}, "mean coordination number": {"bar": "missed, with an error in a change of 13% (15% among films), against a bar of 10% and 69% for predicting no change", "least_change_taken_as_resolved": "17%"}}, "failed": {"Tauc gap, between like materials": "an error in a change of 29%, against a bar of 9% and 24% for predicting no change"}}, "atoms_in_the_cell": {"Sb": 28, "Te": 72}, "density_g_per_cm3": 5.922, "youngs_modulus_gpa": 20.156, "mean_coordination": 2.52, "mean_bond_length_angstrom": 2.898, "formation_energy_ev_per_atom": 0.028, "refractive_index": 4.956, "bulk_modulus_gpa": 18.178, "shear_modulus_gpa": 7.663, "hse06_gap_between_levels_at_gamma_ev": 0.342, "failures": ["It gave no response to a field. Its gap in r²SCAN is under 0.25 eV, which is too narrow for a finite field."], "structure_from_the_learned_potential": {"cubic_cell_side_angstrom": 15.051, "positions_angstrom": {"Sb": [[11.856, 2.978, 0.131], [11.058, 13.569, 14.559], [11.95, 0.504, 3.543], [11.961, 13.608, 7.251], [7.718, 6.309, 12.861], [4.757, 1.152, 2.659], [1.554, 6.359, 1.092], [4.244, 13.1, 5.521], [12.566, 11.317, 3.726], [9.273, 1.633, 9.677], [5.492, 7.667, 1.061], [14.953, 1.321, 12.445], [0.816, 1.954, 1.698], [1.122, 6.299, 5.127], [3.271, 14.168, 14.003], [8.01, 7.581, 8.801], [1.803, 9.871, 13.368], [4.989, 5.147, 3.832], [9.79, 9.717, 14.431], [11.46, 5.799, 9.31], [12.554, 9.449, 7.542], [4.806, 10.198, 9.497], [1.399, 3.538, 8.057], [8.747, 2.885, 13.121], [5.133, 5.023, 9.213], [1.712, 5.528, 11.642], [13.133, 11.329, 11.313], [8.232, 4.377, 1.701]], "Te": [[10.61, 7.717, 11.29], [14.827, 8.105, 11.791], [13.48, 0.654, 0.652], [14.151, 6.927, 8.798], [2.022, 14.417, 2.081], [7.422, 6.869, 3.003], [3.254, 7.457, 13.751], [6.894, 13.783, 7.45], [9.863, 5.849, 14.826], [3.121, 7.607, 3.201], [1.616, 10.295, 6.789], [14.221, 9.129, 5.22], [5.876, 4.83, 14.431], [1.795, 11.904, 4.544], [13.979, 5.002, 6.751], [7.692, 0.642, 11.838], [6.463, 6.433, 6.684], [13.208, 1.008, 8.517], [6.496, 13.914, 2.493], [11.993, 13.937, 11.479], [14.507, 5.245, 3.079], [4.339, 8.352, 6.616], [0.358, 13.236, 13.096], [13.063, 6.291, 13.024], [14.948, 8.757, 1.204], [5.722, 0.421, 15.021], [7.192, 1.462, 7.763], [14.826, 3.622, 10.54], [10.715, 11.058, 5.903], [10.564, 7.131, 6.999], [8.643, 12.264, 13.94], [11.356, 2.666, 7.034], [6.241, 10.138, 5.505], [14.674, 2.586, 4.521], [6.081, 12.042, 11.295], [13.855, 13.78, 4.723], [14.986, 4.537, 14.117], [3.605, 3.896, 1.644], [9.044, 4.362, 5.641], [11.501, 2.648, 12.375], [8.42, 4.376, 9.906], [9.221, 9.987, 2.126], [14.018, 11.968, 8.558], [9.371, 1.57, 0.584], [4.308, 11.392, 14.07], [2.001, 10.2, 10.555], [4.046, 14.093, 11.201], [11.217, 8.411, 3.24], [2.54, 6.278, 8.83], [9.972, 0.571, 5.718], [1.094, 14.633, 10.569], [10.613, 4.462, 3.382], [2.719, 3.982, 5.387], [5.728, 10.321, 2.357], [7.612, 10.346, 8.118], [9.988, 13.466, 9.542], [10.522, 13.265, 2.495], [8.058, 13.24, 4.887], [6.777, 2.721, 4.064], [3.307, 12.416, 8.11], [12.522, 11.157, 14.576], [4.05, 3.533, 11.494], [2.193, 2.004, 13.972], [3.778, 2.149, 9.022], [3.114, 11.058, 1.586], [0.061, 12.58, 1.011], [3.5, 0.763, 5.727], [6.992, 8.869, 13.87], [12.459, 7.544, 0.729], [0.583, 0.832, 6.888], [5.698, 7.471, 10.712], [10.585, 10.333, 10.258]]}}, "structure_relaxed_by_dft": {"cubic_cell_side_angstrom": 15.229, "positions_angstrom": {"Sb": [[12.026, 3.076, 0.088], [11.048, 13.78, 14.662], [12.203, 0.832, 3.654], [12.052, 13.817, 7.212], [7.904, 6.511, 12.925], [4.776, 1.195, 3.041], [1.479, 6.343, 1.172], [4.362, 13.138, 5.646], [12.322, 11.874, 3.432], [9.3, 1.56, 9.815], [5.634, 7.879, 1.113], [14.988, 1.067, 12.475], [0.886, 1.834, 1.463], [1.221, 6.386, 5.23], [3.341, 14.291, 14.123], [8.052, 7.648, 8.922], [1.805, 9.912, 13.478], [4.857, 5.181, 3.758], [10.224, 9.819, 14.826], [11.832, 6.028, 9.282], [12.627, 9.632, 7.214], [4.607, 10.575, 9.496], [1.401, 3.72, 8.528], [8.82, 2.823, 13.266], [5.271, 4.915, 9.632], [1.779, 5.671, 12.115], [13.13, 11.491, 11.154], [8.281, 4.325, 1.705]], "Te": [[10.924, 7.855, 11.329], [15.101, 8.001, 11.936], [13.617, 0.679, 0.655], [14.319, 7.206, 8.597], [2.132, 14.481, 1.966], [7.485, 6.887, 3.006], [3.399, 7.576, 13.759], [7.112, 13.888, 7.484], [10.01, 5.758, 15.032], [3.065, 7.667, 3.166], [1.448, 10.149, 6.434], [14.382, 9.34, 4.94], [6.014, 5.028, 14.41], [1.818, 12.168, 4.564], [14.242, 5.013, 6.731], [7.986, 0.412, 12.074], [6.561, 6.392, 6.859], [13.366, 0.907, 8.678], [6.425, 14.222, 2.298], [11.96, 14.046, 11.437], [14.892, 5.246, 3.157], [4.552, 8.311, 6.518], [0.395, 13.39, 13.343], [13.174, 6.417, 13.234], [15.102, 8.828, 1.125], [5.86, 0.185, 14.989], [7.115, 1.362, 8.049], [14.905, 3.636, 10.803], [10.702, 11.362, 5.767], [10.681, 7.188, 6.972], [8.7, 12.205, 14.455], [11.546, 2.808, 7.202], [6.387, 10.133, 5.555], [14.975, 2.512, 4.847], [5.998, 12.308, 11.346], [13.938, 14.015, 4.616], [14.84, 4.466, 14.415], [3.573, 3.927, 1.566], [9.486, 4.47, 5.822], [11.604, 2.649, 12.555], [8.402, 4.239, 10.339], [9.683, 10.133, 2.383], [14.114, 11.96, 8.435], [9.464, 1.626, 0.641], [4.335, 11.483, 14.239], [1.96, 10.39, 10.67], [4.235, 14.445, 11.349], [11.389, 8.199, 3.444], [2.625, 6.318, 9.404], [10.124, 0.726, 5.798], [0.989, 14.548, 10.645], [10.675, 4.405, 3.378], [3.055, 4.315, 5.926], [5.854, 10.472, 2.382], [7.695, 10.346, 8.143], [10.004, 13.571, 9.418], [10.556, 13.923, 2.39], [8.116, 13.666, 4.886], [6.754, 2.86, 4.185], [3.188, 12.693, 8.177], [12.671, 11.467, 14.721], [4.467, 3.662, 12.062], [2.054, 1.903, 13.994], [3.568, 2.22, 9.652], [3.229, 11.171, 1.63], [0.166, 12.698, 1.031], [3.696, 0.647, 5.702], [7.236, 9.03, 14.172], [12.608, 7.586, 0.902], [0.497, 0.979, 7.13], [5.841, 7.559, 10.826], [10.595, 10.47, 10.33]]}}, "run_times": ["melt and quench on a learned NEP in LAMMPS, and an anneal on PET-MAD-S 1.6, 6 runs (100 atoms): 712 to 1,167 s each on 4 vCPUs (AMD EPYC, Intel Xeon).", "r²SCAN+rVV10 relaxation in VASP, 5 runs (100 atoms): 915 to 1,919 s each on 16 vCPUs (AMD EPYC, Intel Xeon).", "a step, with no result, 4 runs: 65 to 95 s each on 16 vCPUs (Intel Xeon).", "r²SCAN+rVV10 elastic constants in VASP, 5 runs (100 atoms): 1,062 to 1,438 s each on 16 vCPUs (AMD EPYC, Intel Xeon).", "HSE06 levels in VASP, 4 runs (100 atoms): 155 to 269 s each on 16 vCPUs (AMD EPYC, Intel Xeon).", "r²SCAN optical spectrum in VASP, 4 runs (100 atoms): 455 to 695 s each on 16 vCPUs (AMD EPYC, Intel Xeon)."]}